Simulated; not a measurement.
{"formula": "Zn5Te4S", "space_group": "Imm2", "property": "Seebeck coefficient against doping and temperature", "of": {"carriers": "holes"}, "method": {"name": "Boltzmann equation at a constant relaxation time, on r²SCAN's bands with spin–orbit coupling and without rVV10", "program": "The DFT code and BoltzTraP2 26.3.1", "known_error": "In our only tests with gaps over 1 eV in r²SCAN, on three oxides and TiCoSb, whose gaps reach 2.2 eV, it fell short of all 14 measured coefficients, typically by a third. Our checks add no k-points between the lines that a note describes, so a value can occasionally be off by several times what they show, above all where many bands cross near an edge, as in a supercell."}, "notes": ["Each mass is that of one parabolic band with as many holes and the same conductivity or Seebeck coefficient.", "While one sign of carrier conducts, the coefficient depends on how the relaxation time changes with energy, and not on its length. The second set of values has scattering in proportion to the density of states, which in doped crystals missed measurements by more, nearly always falling short, and sometimes had the wrong sign.", "Doping only moves the Fermi level in the static crystal's bands, which is crude at 10²¹ per cm³. Phonon drag and polarons are left out, and whether the crystal can be so doped or so heated isn't calculated.", "The remaining notes are on the crystal's structure and ground state.", "The gap in r²SCAN+rVV10 is typically 20 to 30% too narrow, by our tests.", "With spin–orbit coupling a gap in r²SCAN+rVV10 is usually too narrow, so it needn't be nearer the real one than the gap without."], "caution": "Some of these results are doubtful; see the notes after them.", "values": {"net_doping_per_cm3": [1e+18, 1e+19, 1e+20, 1e+21], "seebeck_coefficient_microvolt_per_K": {"300 K": [433, 245, 85, 24], "600 K": [525, 329, 144, 51], "900 K": [578, 381, 192, 78]}, "seebeck_coefficient_with_scattering_by_density_of_states_microvolt_per_K": {"300 K": [343, 166, 62, -3], "600 K": [462, 270, 103, -2], "900 K": [518, 323, 138, 7]}, "seebeck_coefficient_by_axis_microvolt_per_K": {"a": {"300 K": [436, 248, 83, 13], "600 K": [520, 324, 135, 36], "900 K": [565, 367, 175, 63]}, "b": {"300 K": [350, 162, 78, 45], "600 K": [549, 364, 269, 84], "900 K": [703, 510, 336, 118]}, "c": {"300 K": [434, 248, 94, 30], "600 K": [539, 344, 164, 60], "900 K": [601, 404, 217, 84]}}, "conductivity_over_relaxation_time_1e18_per_ohm_m_s": {"300 K": [0.072, 0.7, 5.8, 31], "600 K": [0.059, 0.58, 5.2, 30], "900 K": [0.051, 0.5, 4.6, 30]}, "conductivity_over_relaxation_time_by_axis_1e18_per_ohm_m_s": {"a": {"300 K": [0.17, 1.6, 14, 46], "600 K": [0.13, 1.3, 12, 46], "900 K": [0.11, 1.1, 9.8, 46]}, "b": {"300 K": [0.0071, 0.056, 0.18, 14], "600 K": [0.0039, 0.037, 0.33, 13], "900 K": [0.0049, 0.049, 0.55, 13]}, "c": {"300 K": [0.045, 0.43, 3.7, 32], "600 K": [0.039, 0.38, 3.6, 31], "900 K": [0.036, 0.36, 3.5, 30]}}, "undoped_seebeck_coefficient_microvolt_per_K": {"900 K": -353}, "undoped_seebeck_coefficient_with_scattering_by_density_of_states_microvolt_per_K": {"900 K": -728}, "undoped_seebeck_coefficient_by_axis_microvolt_per_K": {"a": {"900 K": -76}, "b": {"900 K": -781}, "c": {"900 K": -464}}, "undoped_conductivity_over_relaxation_time_1e18_per_ohm_m_s": {"900 K": 0.00079}, "undoped_conductivity_over_relaxation_time_by_axis_1e18_per_ohm_m_s": {"a": {"900 K": 0.0011}, "b": {"900 K": 0.00052}, "c": {"900 K": 0.00073}}, "undoped_carriers_of_each_sign_per_cm3": {"900 K": 4300000000000000.0}, "fermi_level_below_the_valence_band_top_eV": {"300 K": [-0.06, 0.01, 0.11, 0.43], "600 K": [-0.19, -0.06, 0.09, 0.42], "900 K": [-0.34, -0.15, 0.05, 0.4]}, "conductivity_mass_in_electron_masses": {"300 K": [0.39, 0.4, 0.48, 0.92], "600 K": [0.48, 0.48, 0.54, 0.93], "900 K": [0.56, 0.56, 0.61, 0.95]}, "seebeck_mass_in_electron_masses": {"300 K": [0.62, 0.65, 0.64, 0.79], "600 K": [0.64, 0.64, 0.62, 0.86], "900 K": [0.64, 0.64, 0.64, 0.9]}, "highest_power_factor_over_relaxation_time_1e10_W_per_m_K2_s": {"300 K": 5.5, "600 K": 11, "900 K": 18}, "doping_at_that_power_factor_per_cm3": {"300 K": 4e+19, "600 K": 7e+19, "900 K": 1e+21}, "seebeck_coefficient_at_that_power_factor_microvolt_per_K": {"300 K": 149, "600 K": 167, "900 K": 78}, "with_a_coefficient_of_at_least_100_microvolt_per_K": {"highest_power_factor_over_relaxation_time_1e10_W_per_m_K2_s": {"900 K": 18}, "doping_at_that_power_factor_per_cm3": {"900 K": 2e+20}, "seebeck_coefficient_at_that_power_factor_microvolt_per_K": {"900 K": 156}}, "gap_of_these_bands_eV": 1.36}, "structure": {"cell": {"a": 4.204, "b": 21.059, "c": 5.909}, "sites": [["Zn", "2a", 0, 0, 0], ["Zn", "4d", 0, 0.2007, 0.0522], ["Zn", "4d", 0, 0.4113, 0.0535], ["Te", "4d", 0, 0.0953, 0.2894], ["Te", "4d", 0, 0.3048, 0.2916], ["S", "2b", 0, 0.5, 0.2928]], "relaxed_in": "r²SCAN+rVV10", "starting_structure": "a calculated one, made by putting other elements into a structure from the Materials Project or the Crystallography Open Database and relaxing it with the learned potential PET-OMat"}, "ground_state": {"method": "r²SCAN+rVV10", "program": "dft", "energy_above_hull_meV_per_atom": 30, "magnetic_order": "none"}, "notes_on_the_results": {"notes": ["The bands have a gap of 1.36 eV, against a gap of 1.51 eV without spin–orbit coupling.", "Within 0.3 eV of their top, the valence bands have maxima at Γ (one valley) and at Γ (one valley, 0.22 eV lower).", "The sums count the calculated bands' states within 1.2 eV of the band edges, with BoltzTraP2's limit on the Fermi function's argument (fd._FD_XMAX) set to 60. For the second set, our script finds the mean squared velocity at each energy in bins of 0.005 meV, on up to eight randomly shifted k-meshes.", "BoltzTraP2 interpolated the bands from 244 k-points that symmetry leaves distinct, and misses further points near the edges by about 1 meV. The crystal's lattice planes lie up to 10.5 Å apart, so each k-point near a band edge was put on a line of 16 across the zone, at right angles to those planes. As a check, the sums were repeated with lines of half as many, and with a Fourier series that is smoother from one line to the next, each time with other random shifts. That changes the given tables of Seebeck coefficients and conductivities by 2% or less, with a coefficient's size taken as at least 86 μV/K and at most 500.", "The undoped values hang on the gap, and the coefficient above all on the assumption that electrons and holes have the same relaxation time. At 900 K they hold only for a perfect crystal, since a real one's defects can outnumber so few carriers. At 300 and 600 K so few carriers cross the gap that they aren't given.", "The values without an axis are for grains of all orientations side by side. It can conduct under 5% as well along b as it does at best, so the coefficient there is of little use, and a few carriers of the other sign can set it.", "The highest power factor is sought among the dopings of 10¹⁷ to 10²¹ per cm³ that give the coefficient the carriers' own sign, and leave the Fermi level within 0.5 eV of the gap. At 900 K it is still rising at one of those limits. At 900 K its coefficient is under 100 μV/K in size, so the carriers' own conduction of heat would leave a poor thermoelectric."]}, "run_times": {"this_property": ["r²SCAN single point, 2 runs (10 atoms): 11 s (40 k-points) and 23 s (200 k-points) on 4 vCPUs (AMD EPYC).", "r²SCAN single point with band energies, 2 runs (10 atoms, 40 k-points): 10 s (bands at 8 k-points) and 23 s (bands at 60 k-points) on 4 vCPUs (AMD EPYC).", "r²SCAN+SOC single point with band energies, 3 runs (10 atoms, 40 k-points): from 21 s (bands at 40 k-points) to 31 s (bands at 58 k-points) on 16 vCPUs (AMD EPYC), summing to 77 s.", "r²SCAN+SOC single point with band energies (10 atoms, 40 k-points, bands at 143 k-points): 9.0 min on 4 vCPUs (Intel Xeon).", "BoltzTraP2, band interpolation and Boltzmann transport, 3 runs (10 atoms, 12 bands): from 16 s (244 irreducible k-points) to 17 s (161 irreducible k-points) on 4 vCPUs (AMD EPYC), summing to 50 s.", "BoltzTraP2, band interpolation and search for valleys (10 atoms, 12 bands, 107 irreducible k-points): 3 s on 4 vCPUs (Intel Xeon).", "Together these used 65 vCPU-minutes."]}}